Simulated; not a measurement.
{"formula": "SrPdNpO6", "space_group": "P-31c", "property": "effective masses", "method": {"name": "r²SCAN without spin–orbit coupling or phonons, as the bare bands' conductivity masses, averaged over each edge's carriers at 300 K", "program": "The DFT code and BoltzTraP2 26.3.1"}, "notes": ["A carrier's mass is the harmonic mean over directions.", "The distance to the next band is the least at one k-point, among the states within 0.1 eV of the edge.", "A density-of-states mass is that of one band with both spins which would hold as many carriers.", "The moments are held in their order, which a real crystal may have lost at 300 K. Another order, even of nearly the same energy, can halve or double a heavy mass.", "Values are capped at 50 mₑ. A heavier mass is only rough, and the interpolation's noise can make it far too light.", "In reality an actinide's 5f bands are much changed by spin–orbit coupling and by correlation, which are left out, so the figures for any edge that is made of them are only a rough guide.", "The remaining notes are on the crystal's structure and ground state.", "A partly filled 5f shell has several states in r²SCAN, and a calculation can end in one that is up to 0.1 eV per atom above the lowest, with another gap and another ranking of the magnetic orders.", "The ground state's moments on neptunium are the spins alone, without the orbital moments that spin–orbit coupling brings. The real moments on neptunium, and their order, may be quite different, or they may vanish.", "r²SCAN puts the filled 5f levels of neptunium too high and the empty ones too low, so the real gap may be much wider than r²SCAN's, as it was by 1.5 to 2 eV in our tests of three dioxides.", "With spin–orbit coupling a gap in r²SCAN is usually too narrow, so it needn't be nearer the real one than the gap without.", "r²SCAN can choose the wrong magnetic order, or give one to a crystal that really has none."], "caution": "Some of these results are doubtful; see the notes after them.", "values": {"electron_mass_mₑ": 6.3, "electron_masses_by_direction_mₑ": {"in the ab plane": 4.7, "along c": 20}, "electron_density_of_states_mass_mₑ": 9.3, "effective_density_of_conduction_states_at_300_K_per_cm3": 7.1e+20, "conduction_bottom_at": "Γ", "distance_to_the_next_conduction_band_of_its_spin_eV": 0.0, "distance_to_the_conduction_bottom_of_the_other_spin_eV": 0.05, "hole_mass_mₑ": "over 50", "hole_masses_by_direction_mₑ": {"in the ab plane": "over 50", "along c": "over 50"}, "hole_density_of_states_mass_mₑ": 33, "effective_density_of_valence_states_at_300_K_per_cm3": 4.8e+21, "valence_top_at": "M", "distance_to_the_next_valence_band_of_its_spin_eV": 0.0, "distance_to_the_valence_top_of_the_other_spin_eV": 0.15}, "structure": {"cell": {"a": 5.318, "c": 10.973}, "sites": [["Sr", "2b", 0, 0, 0], ["Pd", "2c", "1/3", "2/3", 0.25], ["Np", "2d", "2/3", "1/3", 0.25], ["O", "12i", 0.0083, 0.366, 0.1476]], "relaxed_in": "r²SCAN", "starting_structure": "a calculated one from the Alexandria database"}, "ground_state": {"method": "r²SCAN", "program": "dft", "energy_above_hull_meV_per_atom": 48, "magnetic_order": "ferromagnetic", "kind_of_order_is_decided_in_this_method": false}, "notes_on_the_results": {"notes": ["Two bands of one spin meet at the conduction bottom, to within 5 meV.", "Holes, whose edge lies at M: 95 mₑ in the ab plane and 490 along c, with a harmonic mean of 130. Their density-of-states mass, that of one band with both spins which would hold as many carriers as all their valleys do, is 33.3 mₑ. Two bands of one spin meet at the edge, to within 5 meV. The other spin's edge lies about 0.15 eV lower.", "HSE06 puts the valence top at Γ, so the holes' masses may differ from these.", "The gap of these bands, 1.53 eV, is well under HSE06's, 2.97, so their edges may be other states than the real ones, or have other shapes.", "The remaining notes are on the crystal's structure and ground state.", "The magnetic order is undecided, since the lowest states are too close to rank with confidence."], "on_the_method": {"known_error": "We have no test on magnets or on bands as narrow as its electrons' and holes', whose masses depend strongly on the functional, and whose real carriers often hop as small polarons."}}, "run_times": {"this_property": ["r²SCAN single point with band energies, 6 runs (18 atoms, 196 k-points, spin-polarised): from 31 s (bands at 6 k-points) to 95 s (bands at 320 k-points) on 16 vCPUs (Intel Xeon), summing to 5.6 min.", "BoltzTraP2, band interpolation and Boltzmann transport (18 atoms, 18 bands, 205 irreducible k-points): 7 s on 4 vCPUs (Intel Xeon).", "Together these used 90 vCPU-minutes."]}}